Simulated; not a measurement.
{"series": "The resistance of the Σ73 (11 5 0)[001] symmetric tilt boundary in cubic conductors", "what_changes": "the conductor, and with it any crystal structure and the boundary's lowest form, such as which element lies on its plane", "about": "These values are gathered from the members' own records, and the series may have further members that aren't given here. A pair of members is compared in the methods that have both. The methods disagree on it if two put it in opposite orders, each by more than any stated margin, and it's otherwise too close to tell if one is within that margin. Signs are counted likewise. A percentage is null where the mean size is within the margin. Agreement between methods doesn't show that they're right.", "quantities": [{"quantity": "the specific resistance at 300 K, in fΩ m²", "methods_and_checks": [{"for": ["Mo (bcc)"], "about": "Landauer transmission from plane-wave DFT, in r²SCAN, PBEsol and LAK (the meta-GGA of Lebeda, Aschebrock and Kümmel), across one flat, ordered boundary that r²SCAN relaxed from potentials' proposals. The resistance leaves out the perfect crystals' ballistic one. This method missed its lab check. As a share of what measured polycrystals show for each boundary crossed, which is itself uncertain by up to twofold, the median resistance of clean coincidence boundaries was about 90% in Al, 20% in Cu and 20% in Ni. Against less certain measurements it was about 50% in Au and 80% in Mo. Aluminium's coherent twin resisted 9 times as much as in its one measurement, in each of two programs. Earlier studies by this method missed too, as real boundaries in bulk metals resisted more than the calculated ones."}, {"for": ["W (bcc)"], "about": "Landauer transmission from plane-wave DFT, in r²SCAN, PBEsol, LAK (the meta-GGA of Lebeda, Aschebrock and Kümmel) and PBEsol+SOC (with spin–orbit coupling), across one flat, ordered boundary that r²SCAN relaxed from potentials' proposals. The resistance leaves out the perfect crystals' ballistic one. This method missed its lab check. As a share of what measured polycrystals show for each boundary crossed, which is itself uncertain by up to twofold, the median resistance of clean coincidence boundaries was about 90% in Al, 20% in Cu and 20% in Ni. Against less certain measurements it was about 50% in Au and 80% in Mo. Aluminium's coherent twin resisted 9 times as much as in its one measurement, in each of two programs. Earlier studies by this method missed too, as real boundaries in bulk metals resisted more than the calculated ones."}], "members": [{"member": "Mo (bcc)", "r²SCAN": 0.893, "PBEsol": 0.861, "LAK": 0.932}, {"member": "W (bcc)", "note": "In the transmission's longer slab r²SCAN leaves a force of 0.14 eV/Å on a relaxed atom.", "r²SCAN": 1.32, "PBEsol": 1.22, "LAK": 1.52, "PBEsol+SOC": 1.45}], "agreement": {"margin": 0.02, "all methods": {"on_each_member's_sign": {"agree": 2, "disagree": 0}, "on_each_pair's_order": {"agree": 1, "disagree": 0}}, "PBEsol against r²SCAN": {"on_each_member's_sign": {"agree": 2, "disagree": 0}, "on_each_pair's_order": {"agree": 1, "disagree": 0}, "mean_difference": -0.066, "mean_absolute_difference_as_percent_of_the_mean_size": 6.0, "mean_absolute_difference_in_changes_between_members_as_percent_of_their_mean_size": 15.9}, "LAK against r²SCAN": {"on_each_member's_sign": {"agree": 2, "disagree": 0}, "on_each_pair's_order": {"agree": 1, "disagree": 0}, "mean_difference": 0.119, "mean_absolute_difference_as_percent_of_the_mean_size": 10.8, "mean_absolute_difference_in_changes_between_members_as_percent_of_their_mean_size": 37.7}}}]}